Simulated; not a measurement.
{"formula": "Cs2SnI6", "space_group": "Fm-3m", "property": "surface energy and band edges", "of": {"face": "(1 1 1)", "termination": "CsI3, with Sn at 1.66 Å beneath it as cut"}, "method": {"name": "r²SCAN+rVV10 on a slab, with HSE06 for the band edges that are marked so", "program": "dft", "known_error": "In our tests on ten faces, ionisation energies were on average 0.4 eV off in HSE06 and 0.8 in r²SCAN, and up to 1.1 and 1.7 too low (MgO), and seven faces' affinities 0.3 and 0.4 eV off on average, and up to 0.9 and 1.2; the surface energy is untested."}, "notes": ["The cut breaks 10.3 Cs–I (4.11 Å) bonds per nm², for the two new faces together.", "The slab is bare and stoichiometric. A learned potential (PET-OMat) chose its cut and starting positions, from which r²SCAN+rVV10 relaxed it, with its middle held. A reconstruction may have been missed.", "The values leave out spin–orbit coupling."], "caution": "The crystal's structure or ground state is in some doubt; see the notes after the results.", "values": {"surface_energy_J_per_m2": 0.14, "ionisation_energy_eV": 5.81, "electron_affinity_eV": 5.55, "ionisation_energy_hse06_eV": 6.17, "electron_affinity_hse06_eV": 5.4, "gap_at_face_eV": 0.26, "tensile_surface_stress_averaged_over_directions_N_per_m": 0.0, "outer_atoms_move_out_from_slab_middle_A": {"I": 0.01, "Cs": -0.25}}, "measured": ["Measured on Cs2SnI6 (Fm-3m): ionisation energy 5.94 eV (powder, 300 K, UPS).", "Measured on Cs2SnI6 (Fm-3m): ionisation energy 5.92 eV (approximate value, X-ray photoelectron spectroscopy)."], "structure": {"cell": {"a": 11.613}, "sites": [["Cs", "8c", 0.25, 0.25, 0.25], ["Sn", "4a", 0, 0, 0], ["I", "24e", 0.2474, 0, 0]], "relaxed_in": "r²SCAN+rVV10", "starting_structure": "a measured one from the Crystallography Open Database", "slab": {"atoms": 27, "thickness_A": 20.1, "surface_cell": {"a": 8.21, "b": 8.21, "gamma": 120.0}}}, "ground_state": {"method": "r²SCAN+rVV10", "program": "dft", "energy_above_hull_meV_per_atom": 0, "magnetic_order": "none"}, "notes_on_the_results": {"notes": ["The remaining notes are on the crystal's structure and ground state.", "In r²SCAN+rVV10, a gap as narrow as this crystal's is often half the real one, or less."]}, "run_times": {"this_property": ["The learned potential PET-OMat, first guess at the structure, which DFT may not use (9 atoms): 9 s on 4 vCPUs (AMD EPYC).", "The learned potential PET-OMat, screening and relaxations of candidate slabs, 3 runs (at most 128 atoms): from 42 s (1 face) to 4.1 min (7 faces) on 16 vCPUs, summing to 6.0 min.", "r²SCAN+rVV10 relaxation in a fixed cell, 8 runs (cell with vacuum): from 24 s (27 atoms, 9 k-points, 2 steps) to 5.1 min (54 atoms, 9 k-points, 11 steps) on 16 vCPUs, summing to 17 min.", "r²SCAN+rVV10 single point, 5 runs: from 26 s (9 atoms, 96 k-points) to 70 s (27 atoms, 4 k-points, cell with vacuum) on 4 vCPUs (Intel Xeon), summing to 3.1 min.", "r²SCAN+rVV10 single point, 10 runs: from 11 s (27 atoms, 16 k-points, cell with vacuum) to 1.8 min (36 atoms, 8 k-points, cell with vacuum) on 16 vCPUs, summing to 9.4 min.", "r²SCAN+rVV10 single point with band energies, 4 runs (cell with vacuum): from 28 s (27 atoms, 16 k-points, bands at 7 k-points) to 3.5 min (54 atoms, 8 k-points, bands at 9 k-points) on 16 vCPUs (Intel Xeon), summing to 10 min.", "r²SCAN+rVV10 single point with band energies (9 atoms, 4×4×4 k-mesh, bands at 1 k-point): 10 s on 4 vCPUs (Intel Xeon).", "HSE06 single point (9 atoms, 4×4×4 k-mesh): 16 s on 16 vCPUs (AMD EPYC).", "HSE06 single point with band energies (9 atoms, 4×4×4 k-mesh, bands at 2 k-points): 38 s on 16 vCPUs (Intel Xeon).", "HSE06 single point, 4 runs (cell with vacuum): from 65 s to 2.3 min (both of those: 36 atoms, 2 k-points) on 16 vCPUs, summing to 6.5 min.", "Together these used 14 vCPU-hours.", "These runs were for 4 cuts of its faces together."]}}